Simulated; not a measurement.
{"formula": "KSnVSe4", "space_group": "Pm", "property": "band gap", "method": {"name": "HSE06, without phonons or spin–orbit coupling, but for the values that name the coupling", "program": "dft", "known_error": "In our tests on 44 magnetic insulators of 3d metals, HSE06 missed the measured gap, mostly an edge of absorption, by 0.7 eV on average, and was usually too wide."}, "notes": ["Whether the gap is direct is judged in the zone of the magnetic cell, which is twice as large as the crystal's primitive cell and folds its bands.", "HSE06 can open a false gap in a magnetic chalcogenide, pnictide or intermetallic compound of V, Cr, Fe, Co or Ni that is really a metal, or make a real gap far too wide: in one of our tests three times the measured one.", "That is with the moments along c, and is only an estimate, since a magnet's band edges may be other states in the two methods.", "The remaining notes are on the crystal's structure and ground state.", "r²SCAN+rVV10 can choose the wrong magnetic order, or give one to a crystal that really has none."], "values": {"band_gap_eV": 1.19, "gap_type": "indirect", "least_direct_gap_eV": 1.37, "band_gap_with_spin_orbit_eV": 1.18}, "structure": {"cell": {"a": 6.624, "b": 3.772, "c": 8.145, "beta": 106.6}, "sites": [["K", "1a", 0, 0, 0], ["Sn", "1b", 0.3414, 0.5, 0.4947], ["V", "1a", 0.8431, 0, 0.4924], ["Se", "1a", 0.2295, 0, 0.6878], ["Se", "1a", 0.4566, 0, 0.3013], ["Se", "1b", 0.7525, 0.5, 0.6766], ["Se", "1b", 0.9315, 0.5, 0.3072]], "relaxed_in": "r²SCAN+rVV10", "starting_structure": "a calculated one, made by putting other elements into a structure from the Materials Project or the Crystallography Open Database and relaxing it with the learned potential PET-OMat"}, "ground_state": {"method": "r²SCAN+rVV10", "program": "dft", "energy_above_hull_meV_per_atom": 17, "band_gap_eV": 0.46, "band_gap_with_spin_orbit_eV": 0.46, "magnetic_order": "antiferromagnetic"}, "notes_on_the_results": {"notes": ["The gap with spin–orbit coupling is HSE06's, less the 0.01 eV that the coupling takes from the gap in r²SCAN+rVV10 on this structure."]}, "run_times": {"this_property": ["HSE06 single point with band energies (14 atoms, 3×3×3 k-mesh, bands at 11 k-points, spin-polarised): 2.1 min on 16 vCPUs (Intel Xeon)."]}}